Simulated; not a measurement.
{"formula": "Cs2NaDyCl6", "space_group": "Fm-3m", "property": "refractive index and optical absorption", "method": {"name": "r²SCAN+rVV10 by independent particles, moved to HSE06's gap, without excitons, local fields, phonons or spin–orbit coupling", "program": "our DFT code", "known_error": "We have no test with 4f electrons held in the core, and in our tests on 54 other crystals with direct gaps over 1.2 eV, it missed the refractive index measured below the gap by 3% on average."}, "notes": ["The 4f electrons of Dy are held in the core, so every transition from or to them is missing, and the real crystal can absorb light below these onsets.", "The onsets rest on HSE06's gap, which is too narrow in such halides, and leave out excitons, which lower a real edge and so take back part of that error. In our tests on five, that gap lay from 1.5 eV under the measured edge of absorption to 0.3 above it.", "The remaining notes are on the crystal's structure and ground state.", "Dy is calculated as trivalent, with its 4f electrons held in the core, so their moment and levels are left out. Its PAW file is pslibrary's, regenerated with an added f projector that was set by agreement with VASP.", "The gap in r²SCAN+rVV10 is usually too narrow, but the 4f levels that are left out, above all Pr's and Tb's, can really lie inside a wide gap, and make the real one narrower still."], "values": {"refractive_index_at_long_wavelengths": 1.68, "electronic_permittivity": 2.81, "refractive_index_at_589_nm": 1.7, "abbe_number": 46, "onset_of_direct_absorption_at_1_per_μm_eV": 6.77, "onset_above_band_gap_eV": 0.17, "onset_of_direct_absorption_at_10_per_μm_eV": 6.92, "direct_absorption_at_589_nm_per_μm": 0, "efficiency_of_an_ideal_solar_cell_0.5_μm_thick_by_direct_absorption_percent": 0.0}, "structure": {"cell": {"a": 10.633}, "sites": [["Cs", "8c", 0.25, 0.25, 0.25], ["Na", "4a", 0, 0, 0], ["Dy", "4b", 0.5, 0.5, 0.5], ["Cl", "24e", 0.2541, 0, 0]], "relaxed_in": "r²SCAN+rVV10", "starting_structure": "a calculated one from the Alexandria database"}, "ground_state": {"method": "r²SCAN+rVV10", "program": "our DFT code", "energy_above_hull_meV_per_atom": 0, "magnetic_order_without_4f_moments": "none"}, "notes_on_the_results": {"notes": ["Every transition is moved up by 0.89 eV, which makes the least direct gap 6.60 eV, as in HSE06. That is also its band gap.", "The transition across r²SCAN+rVV10's least direct gap, at Γ, is forbidden or nearly so: its Kane energy 2|p|²/m is under 0.01 eV. The first transition at that point whose mean Kane energy is 1 eV or more lies 0.20 eV higher.", "Up to 14 eV, the mean ε₂, smoothed by 0.1 eV, has peaks of 4.3 at 7.3 eV and 4.3 at 9.8 eV."]}, "run_times": {"this_property": ["Our DFT code, HSE06 single point with band energies (10 atoms, 16 k-points, bands at 2 k-points): 25 s on 16 vCPUs (Intel Xeon).", "Our DFT code, r²SCAN+rVV10 single point with independent-particle optics (10 atoms, 4×4×4 k-mesh, 103 bands, k·p interpolation between the k-points): 34 s on 4 vCPUs (Intel Xeon).", "Our DFT code, r²SCAN+rVV10 single point with independent-particle optics (10 atoms, 4×4×4 k-mesh, 1 k-point for the optics, 38 empty bands): 22 s on 4 vCPUs (Intel Xeon).", "Together these used 10 vCPU-minutes."]}}